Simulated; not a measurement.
{"formula": "Mg2Ir2In", "space_group": "Immm", "property": "orbital make-up of the electronic states", "method": {"name": "r²SCAN, with Löwdin's projections of the states", "program": "our DFT code", "known_error": "In our tests on 61 crystals, our DFT code and VASP agreed within 0.05 eV on a centre and 1 point on a share nine times in ten, but another choice of orbitals often changes a share by 10 to 60% of itself, and typically moves a centre by 0.1 eV, or by 0.3 for an early metal's d and 0.7 for a metal's p."}, "notes": ["Our DFT code projects the states on free atoms' orbitals, made orthogonal by Löwdin's method, and our own script averages over energy, so counts and shares are approximate.", "A shell's centre is the mean energy of the middle 80% of its filled states, over all its element's atoms, and its marks are the means around their 10% and 90% points. Its count includes its share of the bonds, so a formally empty shell has one too.", "Energies are from the Fermi level, and states are counted down to −12 eV, or −17 for In 5s and In 5p. A shell may have gaps between its marks, so its centre is a mean and needn't be a level. Weight in a distant band can pull a mark far out, and the centre too.", "Densities of states are of both spins, and are converged to about 5%, except beside narrow peaks and in dips. Those at the Fermi level are averaged over about 0.1 eV, so beside a steep edge they take in its tail.", "The rest of the states lies in shells that aren't named, such as most elements' outer s, or in no orbital, as between the atoms. Most metals' empty p shells aren't projected on, so their neighbours' counts and shares take in part of that weight.", "These states are calculated without spin–orbit coupling, which would split In 5p and Ir 5d."], "structure": {"cell": {"a": 4.207, "b": 5.76, "c": 7.449}, "sites": [["Mg", "4i", 0, 0, 0.3008], ["Ir", "4g", 0, 0.2839, 0], ["In", "2b", 0, 0.5, 0.5]], "relaxed_in": "r²SCAN", "starting_structure": "a calculated one from the Alexandria database"}, "values": {"filled_shells": {"Ir 5d": {"electrons_per_atom": 8.4, "centre_eV": -2.26, "lower_mark_eV": -4.0, "upper_mark_eV": -0.7}, "In 5s": {"electrons_per_atom": 1.4, "centre_eV": -6.09, "lower_mark_eV": -8.0, "upper_mark_eV": -1.9}, "In 5p": {"electrons_per_atom": 2.5, "centre_eV": -3.43, "lower_mark_eV": -5.9, "upper_mark_eV": -1.0}}, "states_at_the_fermi_level_per_eV_per_atom": 0.32, "mean_states_per_eV_per_atom_in_ranges_from_the_fermi_level": {"−1.5 to 0 eV": 0.88, "−0.3 to 0 eV": 0.53, "0 to 0.3 eV": 0.24, "0 to 1.5 eV": 0.31}, "shares_at_the_fermi_level_percent": {"Ir 5d": 67, "In 5p": 13, "In 5s": 2, "the rest": 19}, "states_at_the_fermi_level_per_eV_per_atom_of_its_element": {"Ir 5d": 0.53, "In 5s": 0.026, "In 5p": 0.2}}, "ground_state": {"method": "r²SCAN", "program": "our DFT code", "energy_above_hull_meV_per_atom": 66, "magnetic_order": "none"}, "notes_on_the_results": {"notes": ["Within 1.5 eV of the Fermi level the density of states, per eV and atom and averaged over about 0.1 eV, is highest (1.53) at −1.40 eV. It stays above half of that from −2.53 to −0.78 eV, which reaches beyond those 1.5 eV. Within 1.5 eV of the Fermi level it is lowest (0.24) at +0.20 eV."]}, "run_times": {"this_property": ["Our DFT code, r²SCAN single point with density of states (5 atoms, 11×11×11 k-mesh, 19×19×19 k-mesh for the density of states): 15 s on 16 vCPUs (AMD EPYC)."]}}